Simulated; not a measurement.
{"formula": "Ra4Mn3AmO12", "space_group": "R-3m", "property": "Bader charges", "method": {"name": "r²SCAN+U (U = 1.7 eV on Mn), with Bader's analysis of the density", "program": "our DFT code", "known_error": "In our tests on over 100 crystals, our DFT code's and VASP's mean charges of an element differed by 0.01 e in the median, and by about 0.3 e at most, in perchlorates, where our DFT code's match a calculation with all the electrons."}, "notes": ["A Bader charge is not an oxidation state: in a salt it's usually smaller, and in an alloy it also counts how the atoms share the space.", "Our own script averages the atoms' charges, and gives any maximum of the density on a bond between two like atoms of a non-metal or metalloid to those atoms.", "The values leave out spin–orbit coupling.", "The remaining notes are on the crystal's structure and ground state.", "Nearly all the compounds of Am and Ra from which the hull is built are copies of like elements' compounds, so a missing competing phase is likelier than usual.", "A partly filled 5f shell has several states in r²SCAN, and a calculation can end in one that is up to 0.1 eV per atom above the lowest, with another gap and another ranking of the magnetic orders. In our tests against measurement, r²SCAN bound trivalent americium too weakly, by about 0.8 eV for each Am atom, and tetravalent by 0.4. So it can make americium divalent where it really isn't.", "The ground state's moments on americium are the spins alone, without the orbital moments that spin–orbit coupling brings. In trivalent americium, the usual kind, the orbital moment cancels the spin, so americium may really have no moment.", "r²SCAN puts the filled 5f levels of americium too high and the empty ones too low, so the real gap may be much wider than r²SCAN's, as it was by 1.5 to 2 eV in our tests of three dioxides.", "With spin–orbit coupling a gap in r²SCAN+U is usually too narrow, so it needn't be nearer the real one than the gap without.", "r²SCAN+U can choose the wrong magnetic order, or give one to a crystal that really has none."], "caution": "The crystal's structure or ground state is in some doubt; see the notes after the results.", "structure": {"cell": {"a": 5.915, "c": 28.721}, "sites": [["Ra", "6c", 0, 0, 0.2158], ["Ra", "6c", 0, 0, 0.3693], ["Mn", "3a", 0, 0, 0], ["Mn", "6c", 0, 0, 0.0877], ["Am", "3b", 0, 0, 0.5], ["O", "18h", 0.1427, 0.8573, 0.9575], ["O", "18h", 0.1565, 0.8435, 0.1231]], "relaxed_in": "r²SCAN+U (U = 1.7 eV on Mn)", "starting_structure": "a guess, made by putting other elements into another crystal's structure, with its cell estimated from like compounds, by learned potentials and a fit to DFT's volumes"}, "values": {"mean_charges_e": {"Ra": 1.64, "Mn": 1.95, "Am": 2.3, "O": -1.23}, "mean_basin_volumes_Å3": {"Ra": 25.2, "Mn": 6.7, "Am": 14.9, "O": 12.9}}, "ground_state": {"method": "r²SCAN+U", "program": "our DFT code", "energy_above_hull_meV_per_atom": 0, "magnetic_order": "antiferromagnetic"}, "notes_on_the_results": {"notes": ["The remaining notes are on the crystal's structure and ground state.", "In its magnetic order, a distortion strains the crystal by up to 0.5% and shifts atoms by up to 0.03 Å, which is averaged out in the structure that is given.", "The ground state's band edges weren't searched for again with spin–orbit coupling, so its gap with that may be too wide."]}, "run_times": {"this_property": ["Our DFT code, r²SCAN+U single point with Bader charges (40 atoms, 80 k-points, spin-polarised): 1.7 min on 16 vCPUs (Intel Xeon)."]}}